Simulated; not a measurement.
{"formula": "K2SiH2F4", "space_group": "C2/m", "property": "spin–orbit splittings at the band edges", "method": {"name": "r²SCAN with spin–orbit coupling", "program": "dft", "known_error": "In our tests on 11 semiconductors with no atom heavier than tellurium, r²SCAN's split-off energies were typically 5% under the measured ones (in Carrier and Wei, arXiv:cond-mat/0403409), while its gaps are usually too narrow, and its spin splittings have had only one test against measurement (Sakano et al., arXiv:1205.3005)."}, "notes": ["The bands, and so the gap, were made self-consistent with spin–orbit coupling, with no atom moved.", "The crystal has an inversion, which with time reversal keeps every level twofold, so no band's spins are split.", "Coordinates of k are in the reciprocal axes of the conventional cell.", "The remaining notes are on the crystal's structure and ground state.", "The gap in r²SCAN is typically 20 to 30% too narrow, by our tests."], "values": {"r²SCAN_gap_without_the_coupling_eV": 7.21, "r²SCAN_gap_with_the_coupling_eV": 7.21, "valence_top_at": "zone-boundary point k = (1, 0, −0.5)", "conduction_bottom_at": "near k = (1.02, 0, −0.42)", "valence_spin_splitting_meV": 0, "valence_spin_splitting_coefficient_α_eV_Å": 0, "conduction_spin_splitting_meV": 0, "conduction_spin_splitting_coefficient_α_eV_Å": 0}, "structure": {"cell": {"a": 9.462, "b": 5.528, "c": 4.517, "beta": 92.8}, "sites": [["K", "4i", 0.3432, 0, 0.2884], ["Si", "2a", 0, 0, 0], ["H", "4i", 0.1202, 0, 0.7906], ["F", "8j", 0.0878, 0.2263, 0.2097]], "relaxed_in": "r²SCAN", "starting_structure": "a calculated one from the Alexandria database"}, "ground_state": {"method": "r²SCAN", "program": "dft", "energy_above_hull_meV_per_atom": 0, "magnetic_order": "none"}, "notes_on_the_results": {"notes": ["Without the coupling, neither edge is a threefold level that lies clear of the other bands, so no split-off energy is given."]}, "run_times": {"this_property": ["r²SCAN+SOC single point with band energies (9 atoms, 80 k-points, with a search for the band edges over many further k-points): 9 s on 16 vCPUs (Intel Xeon)."]}}